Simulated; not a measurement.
{"title": "First ligand exchange, on hydroxylated anatase TiO₂(001), with 4.7 terminal OH per nm²: SiH₃(NiPr₂) binds at O–H and loses NiPr₂ as HNiPr₂", "sort": "first ligand exchange", "process": "Steps of this sort occur in a precursor's half-cycle of atomic layer deposition. These molecules and this surface are one of many combinations that were calculated for comparison, and need not be a working process.", "equation": "O–H* + SiH₃(NiPr₂) → O–SiH₃* + HNiPr₂", "notation": "A star marks what is bound to the surface. NiPr₂ is diisopropylamido.", "surface": "hydroxylated anatase TiO₂(001), with 4.7 terminal OH per nm²", "molecules": ["SiH₃(NiPr₂), (diisopropylamino)silane (DIPAS)", "HNiPr₂, diisopropylamine"], "series": [{"series": "on several surfaces: SiH₃(NiPr₂) binds at X–H and loses NiPr₂ as HNiPr₂", "what_changes": "the surface", "here": "hydroxylated anatase TiO₂(001), with 4.7 terminal OH per nm²"}], "method": {"slab": "The slab was cut from the bulk crystal, with 4 trilayers, of which the lowest 2 are held. Split water has opened every third row of its Ti–O–Ti bridges, at places that were sought with the learned potential PET-MAD and ranked in r²SCAN+rVV10. Its back has the same ending, which is held too. The cell has r²SCAN+rVV10's own lattice constants. The spacing of the opened rows is this cell's, and the slab leaves out the real clean face's reconstruction. One OH in six gives no hydrogen bond. For this record DFT relaxed all but the 63 held atoms of the slab's 126 (Ti₃₆H₁₂O₇₈), in a periodic cell of 11.33 by 11.33 Å at 90° (1.28 nm²) that is 30 Å high.", "dft": "Plane-wave PAW DFT in our DFT code, with a cutoff of 540 eV (around which the plane waves fade out), a 2×2 mesh of k-points shifted from Γ by 0.5 and 0.5 of a step, Gaussian smearing of 0.01 eV and a dipole correction. Each gas is one molecule in a box, at the same cutoff. Structures were converged on r²SCAN+rVV10's own forces, to 0.03 eV/Å unless a doubt says otherwise, by our optimiser, in which a learned potential only chooses the next point. Each energy is then a single point with a search for lower electronic states, magnetic ones included. The values in HSE06-D3(BJ), rev-vdW-DF2, RPBE and ωB97M-V are such single points on r²SCAN+rVV10's structures, and not those methods' own minima or saddles. RPBE has no dispersion term, so can put a state that dispersion binds, as it does a large adsorbed molecule, far too high.", "search": "Paths were searched with the potential PET-MAD (PET-MAD-S 1.6, learned from r²SCAN without spin), with D3(BJ) added. From 8 choices of reacting atoms it relaxed 224 poses with the bonds half made, tried to climb from 32 of them to saddles, and drove the bonds from 20 other starts, and found 29 paths, repeats included. The choices were of these sorts: at an OH bonded to one Ti, with that group's own hydrogen; at an OH bonded to one Ti, with the proton of a neighbour, an OH bonded to one Ti. A second learned potential made 177 further searches for saddles and relaxed 200 poses of the adsorbed gas. The path that is given began as the second potential's proposal. 6 of the lowest paths were then tried in DFT. The record gives one that runs downhill from the gas if there is one, and otherwise the lowest, preferring those without side reactions. Each saddle has a negative curvature in DFT, and was followed down on both sides. A lower path, or another reaction altogether, may exist. Any barrier between the gas and the path's start wasn't searched for in DFT.", "zero_point_terms": "They are harmonic, from the vibrations of 12 atoms at and around the reacting bonds, with all the others held. Each is for r²SCAN+rVV10's own states, and needn't suit a method whose value is between others. None is given for a value whose free molecule isn't wholly among those atoms.", "warnings": "The optimiser's points go through the program's interface for dynamics, which can warn of a trajectory's energy whenever the search jumps to an unrelated structure. A real change of electronic state at a given structure shows against its single point, and is then listed as a doubt."}, "known_errors": ["This sort of step missed our check against measurements. Against 4 measured apparent activation energies, of silanes with silica's OH and of water with Al–CH₃, with zero-point terms added, r²SCAN+rVV10 was off by 0.27 eV on average (31% of their mean size), and too low in 2. On the same structures the error was 0.26 eV (30%) in HSE06-D3(BJ), 0.28 eV (33%) in rev-vdW-DF2, 0.48 eV (56%) in RPBE. Of 5 differences over 0.3 eV between those cases, r²SCAN+rVV10 had the right sign in 3, and was off by 0.45 eV (55%) on average. One reference was measured in supercritical CO₂, and one is our slope through two measured rates. No barrier of a metal precursor, or on a nitride, was checked. As a rough test of energies, one molecule's ligand exchanges in r²SCAN+rVV10 released this share of a whole cycle's measured heat, which includes the film's condensation: 72% for Al₂O₃.", "In 97 random steps of this kind, searched with one potential, a second search with twice the tries found a path more than 0.1 eV lower, or one with no barrier, in 16, where barriers averaged 0.9 eV. Three slower ones hadn't ended, and neither search can find a mechanism that wasn't among its routes.", "On our structures, mostly of non-metals, VASP's single points repeated 133 of r²SCAN+rVV10's barriers to 0.008 eV on average (1% of their mean size), and 159 reaction energies to 0.012 eV (1%). A finer k-mesh moved such values by under 0.01 eV on average (under 1%), and by 0.17 eV at most.", "Energies are electronic ones, extrapolated to no smearing, with no zero-point, thermal or entropy terms and no spin–orbit coupling. They hold for this slab and coverage, and the slab's size wasn't varied for this case."], "doubts": ["Some of these results are doubtful; see the notes after them."], "reacting_bonds": {"site_and_mechanism": "at an OH bonded to one Ti, with that group's own hydrogen", "bonds_to_form": ["H126–N134", "Si127–O123"], "bonds_to_break": ["O123–H126"], "bonds_free_to_break_or_stay": ["Si127–N134"]}, "outcome": "One saddle was found on the path. The path's largest rise is from the path's end to the products apart.", "values": [{"quantity": "barrier, for a later part of the step", "definition": "The energy of the saddle less that of the path's start.", "eV": {"r²SCAN+rVV10": 0.07, "HSE06-D3(BJ)": 0.04, "rev-vdW-DF2": 0.08, "RPBE": 0.11}, "agreement": "The slab's 3 methods with dispersion span 0.04 eV.", "zero_point_term_to_add_eV": {"r²SCAN+rVV10": 0.05}}, {"quantity": "saddle's energy from the gas, for a later part of the step", "definition": "The energy of the saddle less that of the reactants apart. It's negative where the saddle lies below the gas's level.", "eV": {"r²SCAN+rVV10": -0.9, "HSE06-D3(BJ)": -0.97, "rev-vdW-DF2": -0.82, "RPBE": 0.24}, "agreement": "The slab's 3 methods with dispersion agree on the sign, and span 0.15 eV, or 17% of r²SCAN+rVV10's value. RPBE, without dispersion, has the opposite sign to r²SCAN+rVV10."}, {"quantity": "reverse barrier, for a part of the step", "definition": "The energy of the saddle less that of the path's end.", "eV": {"r²SCAN+rVV10": 0.3, "HSE06-D3(BJ)": 0.39, "rev-vdW-DF2": 0.24, "RPBE": 0.42}, "agreement": "The slab's 3 methods with dispersion span 0.15 eV, or 50% of r²SCAN+rVV10's value.", "zero_point_term_to_add_eV": {"r²SCAN+rVV10": 0.04}}, {"quantity": "largest rise", "definition": "Each method's own largest rise from one state to a later one, between the reactants and the products, among the states that it calculated. In r²SCAN+rVV10 it's from the path's end to the products apart.", "eV": {"r²SCAN+rVV10": 0.42, "HSE06-D3(BJ)": 0.55, "rev-vdW-DF2": 0.34, "RPBE": 0.24}, "agreement": "The slab's 3 methods with dispersion span 0.21 eV, or 50% of r²SCAN+rVV10's value."}, {"quantity": "adsorption energy", "definition": "The energy of the adsorbed complex less that of the reactants apart. It's negative where the gas binds, before it reacts. Only places near the reacting sites were searched.", "eV": {"r²SCAN+rVV10": -0.9, "HSE06-D3(BJ)": -0.94, "rev-vdW-DF2": -0.81, "RPBE": 0.19}, "agreement": "The slab's 3 methods with dispersion agree on the sign, and span 0.13 eV, or 14% of r²SCAN+rVV10's value. RPBE, without dispersion, has the opposite sign to r²SCAN+rVV10."}, {"quantity": "reaction energy", "definition": "The energy of the products apart less that of the reactants apart. It's negative where the step releases energy. The surface after was relaxed from this path's end, and may not be in its lowest form.", "eV": {"r²SCAN+rVV10": -0.78, "HSE06-D3(BJ)": -0.82, "rev-vdW-DF2": -0.72, "RPBE": -0.68}, "agreement": "The slab's 3 methods with dispersion agree on the sign, and span 0.10 eV, or 13% of r²SCAN+rVV10's value. RPBE, without dispersion, has the same sign as r²SCAN+rVV10."}, {"quantity": "reaction energy before anything leaves", "definition": "The energy of the path's end less that of the reactants apart.", "eV": {"r²SCAN+rVV10": -1.2, "HSE06-D3(BJ)": -1.37, "rev-vdW-DF2": -1.06, "RPBE": -0.18}, "agreement": "The slab's 3 methods with dispersion agree on the sign, and span 0.31 eV, or 26% of r²SCAN+rVV10's value. RPBE, without dispersion, has the same sign as r²SCAN+rVV10."}, {"quantity": "desorption energy of what leaves", "definition": "The energy of the products apart less that of the path's end. It includes the surface's relaxation afterwards, and no barrier to it was searched for.", "eV": {"r²SCAN+rVV10": 0.42, "HSE06-D3(BJ)": 0.55, "rev-vdW-DF2": 0.34, "RPBE": -0.5}, "agreement": "The slab's 3 methods with dispersion agree on the sign, and span 0.21 eV, or 50% of r²SCAN+rVV10's value. RPBE, without dispersion, has the opposite sign to r²SCAN+rVV10."}], "notes": ["Where two minima follow each other on the path, the saddle between them wasn't located. They can differ in conformation or in bonding.", "A separate search over sites and conformers found no product of this equation alone that lies more than 0.05 eV below this path's.", "No rate is given, since the barrier or the vibrations that were calculated don't support one."], "states": {"about": "All of these are r²SCAN+rVV10's, unless a key names another method. An atom's number is its place in the cell, and a bonded neighbour is any atom within about 1.3 times the sum of the covalent radii, which at a saddle can be a mere contact. Energies count from the surface before the step, with any arriving gas far away. An imaginary wavenumber is from DFT's curvature along a direction that the optimiser's model gave, so its size is a lower limit. Stiff vibrations are the harmonic ones above 1300 cm⁻¹, of the atoms around the reacting bonds alone. A slab's gap and edges are those of the whole thin slab at its k-points, surface states and underside included, so they aren't the material's own. Those points omit Γ, so they can overstate even the slab's gap, and serve only to compare states. Where a molecule has no bound empty level, its LUMO is a state of its box. The dipole is the whole cell's, and is positive where its positive end is on top.", "in_order": [{"state": "the surface before the step", "is": "a minimum", "lengths_Å": {"O123–H126": 0.96}, "stiff_vibrations_per_cm": [3816], "bonded_neighbours_Å": {"O123": "H126 0.96, Ti106 1.85", "H126": "O123 0.96"}, "bader_charges_e": {"O123": -1.17, "H126": 0.61}, "gap_eV": {"r²SCAN+rVV10": 3.1, "HSE06-D3(BJ)": 4.25}, "band_edges_from_the_vacuum_eV": {"r²SCAN+rVV10": {"highest_filled": -8.0, "lowest_empty": -4.9}, "HSE06-D3(BJ)": {"highest_filled": -8.79, "lowest_empty": -4.54}}, "dipole_e_Å": 0.01}, {"state": "the arriving gas", "is": "a molecule of SiC₆H₁₇N", "lengths_Å": {"Si127–N134": 1.72}, "stiff_vibrations_per_cm": [1375, 1408, 2146, 2210, 2216, 3000, 3030], "bonded_neighbours_Å": {"Si127": "H129 1.48, H130 1.48, H128 1.49, N134 1.72", "N134": "C132 1.47, C135 1.47, Si127 1.72"}, "bader_charges_e": {"Si127": 2.9, "N134": -1.54}, "homo_lumo_gap_eV": {"r²SCAN+rVV10": 4.97, "HSE06-D3(BJ)": 5.33}}, {"state": "the adsorbed complex", "is": "a minimum off the path, the lowest that was found with the gas whole, which may lie at another site", "energy_eV": -0.9, "lengths_Å": {"Si127–N134": 1.77, "N134–H126": 1.56, "Si127–H126": 2.41}, "stiff_vibrations_per_cm": [1372, 1402, 2052, 2206, 2243, 2271, 3025, 3051], "bonded_neighbours_Å": {"H126": "O123 1.06", "Si127": "H130 1.48, H129 1.48, H128 1.49, N134 1.77", "N134": "C132 1.50, C135 1.50, Si127 1.77"}, "bader_charges_e": {"H126": 0.6, "Si127": 2.88, "N134": -1.47, "sum over the atoms from the gas": 0.14}, "gap_eV": {"r²SCAN+rVV10": 2.03, "HSE06-D3(BJ)": 3.01}, "dipole_e_Å": 0.58}, {"state": "the path's start", "is": "a minimum", "energy_eV": -0.97, "lengths_Å": {"H126–N134": 1.09, "Si127–O123": 3.2, "O123–H126": 1.49, "Si127–N134": 1.83}, "bonded_neighbours_Å": {"O123": "Ti106 1.72", "H126": "N134 1.09", "Si127": "H129 1.47, H130 1.47, H128 1.48, N134 1.83", "N134": "H126 1.09, C135 1.52, C132 1.53, Si127 1.83"}, "bader_charges_e": {"O123": -1.11, "H126": 0.53, "Si127": 2.86, "N134": -1.41, "sum over the atoms from the gas": 0.33}, "gap_eV": {"r²SCAN+rVV10": 3.1, "HSE06-D3(BJ)": 4.25}, "dipole_e_Å": 1.14}, {"state": "the saddle", "is": "a saddle", "energy_eV": -0.9, "lengths_Å": {"H126–N134": 1.03, "Si127–O123": 2.42, "O123–H126": 1.9, "Si127–N134": 1.88}, "angles_deg": {"O123–H126–N134": 124, "Si127–N134–H126": 99, "H126–O123–Si127": 62, "N134–Si127–O123": 74}, "imaginary_wavenumber_per_cm": 38, "bonded_neighbours_Å": {"O123": "Ti106 1.72", "H126": "N134 1.03", "Si127": "H129 1.47, H130 1.47, H128 1.49, N134 1.88", "N134": "H126 1.03, C135 1.52, C132 1.54, Si127 1.88"}, "bader_charges_e": {"O123": -1.13, "H126": 0.46, "Si127": 2.87, "N134": -1.31}, "gap_eV": {"r²SCAN+rVV10": 3.09, "HSE06-D3(BJ)": 4.2}, "dipole_e_Å": 0.98}, {"state": "intermediate 1", "is": "a minimum", "energy_eV": -0.95, "lengths_Å": {"H126–N134": 1.02, "Si127–O123": 1.91, "O123–H126": 2.14, "Si127–N134": 1.96}}, {"state": "the path's end", "is": "a minimum", "energy_eV": -1.2, "lengths_Å": {"H126–N134": 1.01, "Si127–O123": 1.67, "O123–H126": 3.88, "Si127–N134": 3.81}, "bonded_neighbours_Å": {"O123": "Si127 1.67, Ti106 1.83", "H126": "N134 1.01", "Si127": "H128 1.48, H130 1.48, H129 1.49, O123 1.67", "N134": "H126 1.01, C135 1.47, C132 1.48"}, "bader_charges_e": {"O123": -1.42, "H126": 0.35, "Si127": 2.94, "N134": -1.04}, "gap_eV": {"r²SCAN+rVV10": 0.43, "HSE06-D3(BJ)": 1.48}, "dipole_e_Å": 0.01}, {"state": "the surface after the step", "is": "a minimum", "lengths_Å": {"Si127–O123": 1.66}, "stiff_vibrations_per_cm": [2230, 2238, 2246], "bonded_neighbours_Å": {"O123": "Si127 1.66, Ti106 1.84", "Si127": "H130 1.48, H128 1.48, H129 1.48, O123 1.66"}, "bader_charges_e": {"O123": -1.42, "Si127": 2.94}, "gap_eV": {"r²SCAN+rVV10": 3.09, "HSE06-D3(BJ)": 4.24}, "band_edges_from_the_vacuum_eV": {"r²SCAN+rVV10": {"highest_filled": -8.02, "lowest_empty": -4.93}, "HSE06-D3(BJ)": {"highest_filled": -8.8, "lowest_empty": -4.56}}, "dipole_e_Å": -0.01}, {"state": "the leaving gas", "is": "a molecule of C₆H₁₅N", "lengths_Å": {"H126–N134": 1.02}, "stiff_vibrations_per_cm": [1308, 1338, 1346, 1495, 2903, 3010, 3470], "bonded_neighbours_Å": {"H126": "N134 1.02", "N134": "H126 1.02, C135 1.46, C132 1.46"}, "bader_charges_e": {"H126": 0.33, "N134": -1.04}, "homo_lumo_gap_eV": {"r²SCAN+rVV10": 5.03, "HSE06-D3(BJ)": 5.45}}]}, "structures": {"about": "Positions in Å of the reacting groups and the atoms that hold them, with the vacuum along +z. The slab is periodic in its plane, so two bonded atoms may be printed a cell apart. The minima and saddles are r²SCAN+rVV10's.", "the path's start": "Ti106 11.33 1.41 15.55; O123 11.29 2.46 16.90; H126 10.87 2.15 18.30; Si127 12.37 2.66 19.91; H128 12.34 2.80 21.39; H129 12.50 3.97 19.26; H130 13.40 1.71 19.48; C131 9.53 -0.20 18.87; C132 10.83 0.39 19.38; C133 11.26 -0.20 20.72; N134 10.79 1.92 19.37; C135 9.50 2.59 19.81; C136 9.13 2.29 21.25; C137 9.60 4.09 19.56; H138 8.72 -0.10 19.59; H139 9.23 0.24 17.92; H140 9.69 -1.27 18.69; H141 11.61 0.17 18.64; H142 10.52 -0.03 21.50; H143 12.22 0.19 21.06; H144 11.38 -1.27 20.59; H145 8.74 2.19 19.14; H146 9.93 2.56 21.94; H147 8.87 1.24 21.41; H148 8.25 2.89 21.51; H149 9.95 4.33 18.56; H150 8.61 4.53 19.68; H151 10.27 4.57 20.29", "the saddle": "Ti106 11.32 1.41 15.54; O123 11.28 2.45 16.91; H126 9.95 2.10 18.22; Si127 12.02 2.00 19.17; H128 12.30 1.78 20.62; H129 12.45 3.38 18.90; H130 12.63 0.88 18.45; C131 8.24 0.12 19.29; C132 9.75 0.30 19.17; C133 10.50 -0.55 20.20; N134 10.15 1.78 19.18; C135 9.34 2.71 20.07; C136 9.50 2.43 21.55; C137 9.69 4.15 19.73; H138 7.88 0.32 20.30; H139 7.70 0.74 18.58; H140 8.01 -0.92 19.05; H141 10.06 -0.03 18.18; H142 10.27 -0.26 21.22; H143 11.58 -0.52 20.06; H144 10.18 -1.58 20.06; H145 8.31 2.54 19.78; H146 10.54 2.53 21.87; H147 9.15 1.44 21.83; H148 8.91 3.16 22.10; H149 9.65 4.34 18.65; H150 8.97 4.81 20.20; H151 10.68 4.43 20.09", "the path's end": "Ti106 11.32 1.45 15.54; O123 11.39 2.40 17.11; H126 8.68 -0.15 18.21; Si127 12.09 2.15 18.59; H128 11.08 2.32 19.65; H129 13.13 3.20 18.75; H130 12.73 0.81 18.63; C131 8.76 -2.91 19.19; C132 9.71 -1.83 18.67; C133 11.15 -2.11 19.11; N134 9.31 -0.43 18.95; C135 8.63 -0.14 20.22; C136 9.58 -0.22 21.41; C137 8.01 1.24 20.11; H138 8.78 -2.97 20.28; H139 7.73 -2.71 18.88; H140 9.05 -3.88 18.79; H141 9.70 -1.90 17.58; H142 11.26 -2.07 20.19; H143 11.83 -1.37 18.68; H144 11.46 -3.10 18.78; H145 7.81 -0.86 20.40; H146 10.46 0.40 21.22; H147 9.92 -1.24 21.60; H148 9.08 0.14 22.31; H149 7.31 1.29 19.28; H150 7.48 1.50 21.02; H151 8.79 2.00 19.94"}, "notes_on_the_results": {"doubts": ["At the path's start O123–H126 parted already. No saddle was located for that, and one may lie higher.", "One of the potential's lowest adsorbed complexes reacted as DFT relaxed it, by this step or another, so there may be a way with no barrier, or a deeper well before the saddle."]}, "run_times": ["search for the step's paths with the learned potential PET-MAD and D3(BJ) (151 atoms): 12,051 s on 16 vCPUs (AMD EPYC).", "first guesses at the step's saddles with the learned potential PET-MAD and D3(BJ) (151 atoms): 486 s on 16 vCPUs (Intel Xeon).", "searches for saddles and their ends with a learned potential, and not DFT, 3 runs (151 atoms): 12 to 427 s each on one shared H100.", "turning groups about their bonds, with no energies: 8 s on 4 vCPUs (Intel Xeon).", "relaxations with a learned potential, and not DFT, 2 runs (129 to 151 atoms): 29 to 46 s each on one shared H100.", "checks of the proposed structures with the learned potential PET-MAD and D3(BJ), 2 runs (151 atoms): 147 to 498 s each on 8 vCPUs (AMD EPYC).", "r²SCAN+rVV10 relaxation in our DFT code, with the learned potential PET-MAD choosing the steps, 11 runs (126 to 151 atoms): 88 to 522 s each on 16 vCPUs (AMD EPYC, Intel Xeon).", "r²SCAN+rVV10 single point in our DFT code, with a search for lower electronic states, 15 runs (126 to 151 atoms): 220 to 1,107 s each on 16 vCPUs (AMD EPYC, AMD EPYC 9755, Intel Xeon).", "r²SCAN+rVV10 relaxation of a molecule in our DFT code, with the learned potential PET-MAD choosing the steps, 3 runs (22 to 25 atoms): 45 to 56 s each on 8 vCPUs (AMD EPYC, Intel Xeon).", "r²SCAN+rVV10 single point of a molecule in our DFT code, with a search for lower electronic states, 3 runs (22 to 25 atoms): 52 to 89 s each on 8 vCPUs (AMD EPYC, AMD EPYC 9755, Intel Xeon).", "r²SCAN+rVV10 search for saddles and their ends in our DFT code, with the learned potential PET-MAD choosing the steps, 2 runs (151 atoms): 915 to 5,003 s each on 16 vCPUs (AMD EPYC).", "search for the lowest product with the learned potential PET-MAD and D3(BJ) (151 atoms): 962 s on 16 vCPUs (AMD EPYC).", "rev-vdW-DF2 single point of a molecule in our DFT code, with a search for lower electronic states, 2 runs (22 to 25 atoms): 30 to 40 s each on 8 vCPUs (AMD EPYC, Intel Xeon).", "RPBE single point of a molecule in our DFT code, with a search for lower electronic states, 2 runs (22 to 25 atoms): 18 to 23 s each on 8 vCPUs (AMD EPYC, Intel Xeon).", "HSE06-D3(BJ) single point of a molecule in our DFT code, with a search for lower electronic states (25 atoms): 13 s on one H200.", "HSE06-D3(BJ) single point of a molecule in our DFT code, with a search for lower electronic states (22 atoms): 10 s on one H100.", "rev-vdW-DF2 single point in our DFT code, with a search for lower electronic states, 2 runs (126 to 151 atoms): 188 to 211 s each on 16 vCPUs (AMD EPYC, Intel Xeon).", "RPBE single point in our DFT code, with a search for lower electronic states, 2 runs (126 to 151 atoms): 147 to 149 s each on 16 vCPUs (AMD EPYC).", "HSE06-D3(BJ) single point in our DFT code, with a search for lower electronic states (126 atoms): 33 s on one H200.", "rev-vdW-DF2 single points on 4 structures in our DFT code, with a search for lower electronic states (151 atoms): 1,175 s on 16 vCPUs (Intel Xeon).", "RPBE single points on 4 structures in our DFT code, with a search for lower electronic states (151 atoms): 695 s on 16 vCPUs (AMD EPYC).", "HSE06-D3(BJ) single points on 4 structures in our DFT code, with a search for lower electronic states (151 atoms): 159 s on one H100.", "r²SCAN+rVV10 force constants by finite differences in our DFT code, 6 runs (126 to 151 atoms): 786 to 5,942 s each on 16 vCPUs (AMD EPYC, Intel Xeon).", "r²SCAN+rVV10 force constants by finite differences in our DFT code, 2 runs (22 to 25 atoms): 285 to 403 s each on 8 vCPUs (AMD EPYC, Intel Xeon).", "HSE06-D3(BJ) single point in our DFT code, with a search for lower electronic states (151 atoms): 40 s on one H100.", "ωB97M-V single point in our DFT code, with a search for lower electronic states (151 atoms): 128 s on one H100."]}